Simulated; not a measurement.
{"formula": "C14H16B2FeO4", "space_group": "C2/m", "property": "spin–orbit splittings at the band edges", "method": {"name": "r²SCAN with spin–orbit coupling", "program": "dft", "known_error": "In our tests on 11 semiconductors with no atom heavier than tellurium, r²SCAN's split-off energies were typically 5% under the measured ones (in Carrier and Wei, arXiv:cond-mat/0403409), while its gaps are usually too narrow, and its spin splittings have had only one test against measurement (Sakano et al., arXiv:1205.3005)."}, "notes": ["The bands, and so the gap, were made self-consistent with spin–orbit coupling, with no atom moved.", "The crystal has an inversion, which with time reversal keeps every level twofold, so no band's spins are split.", "Coordinates of k are in the reciprocal axes of the conventional cell.", "The remaining notes are on the crystal's structure and ground state.", "In a crystal of molecules, the gap in r²SCAN+rVV10 was typically 35 to 45% narrower than by G₀W₀ in our tests."], "structure": {"cell": {"a": 6.921, "b": 9.763, "c": 9.762, "beta": 104.93}, "sites": [["Fe", "2a", 0, 0, 0], ["H", "8j", 0.0448, 0.3774, 0.361], ["H", "8j", 0.1212, 0.2232, 0.1829], ["H", "8j", 0.1427, 0.3611, 0.9795], ["H", "8j", 0.2344, 0.3777, 0.5233], ["B", "4i", 0.0875, 0, 0.6999], ["C", "4i", 0.0727, 0, 0.2163], ["C", "8j", 0.1536, 0.1181, 0.1629], ["C", "8j", 0.1892, 0.4209, 0.4167], ["C", "8j", 0.2182, 0.4267, 0.9209], ["O", "8j", 0.1644, 0.1175, 0.6581]], "relaxed_in": "r²SCAN+rVV10", "starting_structure": "a measured one from the Crystallography Open Database"}, "values": {"r²SCAN_gap_without_the_coupling_eV": 2.96, "r²SCAN_gap_with_the_coupling_eV": 2.94, "valence_top_at": "zone-boundary point k = (0, 0, 0.5)", "conduction_bottom_at": "near k = (0.54, 0, 0)", "valence_spin_splitting_meV": 0, "valence_spin_splitting_coefficient_α_eV_Å": 0, "conduction_spin_splitting_meV": 0, "conduction_spin_splitting_coefficient_α_eV_Å": 0}, "ground_state": {"method": "r²SCAN+rVV10", "program": "dft", "energy_above_hull_meV_per_atom": 244, "magnetic_order": "none"}, "notes_on_the_results": {"notes": ["Without the coupling, neither edge is a threefold level that lies clear of the other bands, so no split-off energy is given.", "The remaining notes are on the crystal's structure and ground state.", "Its volume ends 6% smaller than in the measured structure from which it began. The calculation leaves out thermal and zero-point expansion."]}, "run_times": {"this_property": ["r²SCAN single point (37 atoms, 30 k-points): 20 s on 4 vCPUs (Intel Xeon).", "r²SCAN single point (37 atoms, 135 k-points): 8 s on 16 vCPUs (AMD EPYC).", "r²SCAN single point with band energies, 3 runs (37 atoms, 30 k-points): from 6 s (bands at 10 k-points) to 8 s (bands at 76 k-points) on 16 vCPUs (AMD EPYC), summing to 21 s.", "r²SCAN+SOC single point with band energies (37 atoms, 30 k-points, with a search for the band edges over many further k-points): 16 s on 16 vCPUs (Intel Xeon).", "Together these used 13 vCPU-minutes."]}}